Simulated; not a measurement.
{"material": "amorphous SiO₂/largely crystalline HfO₂ with an oxide layer of Mg, at 10.9×10¹⁴ cations/cm²", "family": "thinner and thicker dipole layers between amorphous silica and largely crystalline hafnia", "design": {"dopant": "Mg", "codopant": null, "share": 50, "cations": 12}, "added_cations_1e14_per_cm2": {"Mg": 10.88}, "method": "Learned potentials made this structure. NEP89 quenched the two films, and PET-MAD relaxed them, and then, with every mass set to 25 u, melted the middle of the stack at 5000 K, held it at 3200 K for 4.5 ps, cooled it to 1400 K in 9 ps and then to 100 K, and relaxed it. r²SCAN at 500 eV (PAW, Γ point, dipole correction) then relaxed it for up to 12 steps, towards 0.12 eV/Å. Atoms tagged 0 stayed where the potentials put them, and those tagged 2 moved as one body. The undoped stacks' and crystalline oxides' values were calculated beforehand in the DFT code, with the same PAW files. A threshold shift is the vacuum step of a blank, which is the same stack with a layer of HfO₂, less this stack's. The blank's layer has as many cations as this one. What HSE06 adds to the blank is taken from a blank with eight. No cell was tested for whether bonds still join the silica to the hafnia.", "check_against_measurements": "At this dose the method failed its check. With La, Al and Y, mean shifts from the blank were 0.37 V off, where predicting no shift gives 0.29, though the three came out in the measured order. From the stack with no layer, which wasn't the check's zero, they were 0.20 V off. The measured values were interpolated or scaled from other doses, and the other elements and quantities are unchecked at this one. Measured with Mg alone, in other stacks: −0.2 V (Ritzenthaler et al., ICICDT 2015) and −0.5 V (Sato et al., VLSI Symposium 2008), both at unknown doses.", "limits": "There is no silicon channel, gate metal or fixed charge, and the layer was put at the interface by hand. The potentials have no explicit long-range electrostatics. PET-MAD's energies favour large dipoles more than r²SCAN's do, so it probably exaggerates differences between layers. The slab's free faces can set its gap. The melt's height is fixed by an assumed volume for each oxide, which the added thickness mostly repeats.", "note": "This is one small glass. Its step scatters from glass to glass by 0.6 to 1.2 V, depending on the layer, so only the mean of many is a prediction. A state's shares are as the DFT code divides it among the atoms, and another division would give other shares.", "zero_of_the_shifts": "The blank only adds HfO₂ to HfO₂, which should shift nothing, yet its vacuum step lies 0.41 ± 0.05 V from that of the stack with no layer, for an unknown cause. So the zero of these shifts is unsure by about that much, and those from the blank were mostly more negative than the measured ones.", "threshold_shift_of_all_cells_V": {"mean": -0.498, "standard_error": 0.091, "cells": 128, "mean_from_the_stack_with_no_layer": -0.088}, "r2SCAN": {"vacuum_step_hafnia_less_silica_eV": -0.411, "slab_gap_eV": 3.677, "highest_filled_state_shares": {"O": 0.94, "Si": 0.0, "Hf": 0.04, "Mg": 0.02}, "lowest_empty_state_shares": {"O": 0.6, "Si": 0.09, "Hf": 0.04, "Mg": 0.28}, "threshold_shift_V": -0.942, "largest_force_left_eV_per_angstrom": 0.093, "dopants": {"Mg": {"effective_coordination_number": 4.24, "oxygen_bond_angstrom": 2.01, "share_of_its_oxygens_on_Si": 0.61, "share_of_its_oxygens_on_Hf": 0.61}}, "Si_O_Si_bridges": 37, "oxygens_on_one_Si": 22, "O_O_bonds": 0}, "structure_from_the_learned_potentials": {"cell_angstrom": [10.5, 10.5, 29.0], "elements": "O O O O Si Si O Si Si Si Si O O Si O O O O Si O O O Si O O O Si Si O Si Si Si Si O O O O Si O O O Si O Si O O O O Si O O O O O O Si Si O Si O O O O O Si O O O O Si O O Hf O O O O O O O O O O O O O O Hf O Hf O Hf O O Hf O O O O O Hf Hf O Hf O O O O O Hf O Hf Hf Hf O Hf O Hf O Hf O O O O O O Hf Hf Hf O Hf O O O Hf Hf Hf O O O O Hf Hf O Mg Mg O O Mg Mg O Mg O Mg Mg O O O O Mg Mg O O Mg Mg O O Mg", "tags": "111001101011111101001001001001000101011101111011100000110100111010100101112111121122211222112212121121212222222112221212121211122212112121121112111111111111111111111111", "positions_angstrom": [[1.371, 5.018, 11.352], [2.574, 3.991, 14.56], [0.376, 1.235, 11.512], [1.158, 9.436, 7.377], [10.282, 9.322, 8.183], [6.284, 5.276, 14.569], [1.838, 10.144, 13.646], [3.871, 9.848, 6.691], [1.836, 1.794, 11.152], [7.702, 5.45, 6.642], [3.85, 0.202, 9.568], [2.504, 0.424, 10.501], [1.816, 7.665, 11.29], [10.283, 4.755, 16.474], [3.232, 5.916, 12.876], [6.272, 1.356, 11.089], [6.388, 6.367, 6.443], [9.957, 9.678, 12.554], [8.786, 3.986, 9.036], [4.925, 8.612, 6.521], [10.223, 4.578, 9.392], [4.45, 1.598, 9.012], [5.206, 7.167, 7.204], [6.834, 9.25, 12.08], [5.641, 7.363, 8.769], [8.546, 9.056, 5.603], [4.425, 7.027, 12.668], [4.771, 2.083, 7.499], [7.656, 3.997, 5.908], [1.241, 4.389, 9.868], [1.164, 9.407, 5.765], [3.706, 4.853, 8.099], [9.131, 0.048, 6.006], [4.842, 4.958, 9.321], [3.899, 6.18, 7.164], [8.062, 3.296, 10.318], [9.299, 10.493, 7.636], [7.772, 1.933, 11.139], [4.396, 1.489, 15.637], [3.538, 5.873, 16.24], [9.624, 7.906, 7.722], [9.959, 10.449, 11.095], [5.225, 3.982, 14.388], [5.819, 10.446, 11.836], [5.801, 6.487, 13.453], [0.422, 7.996, 5.357], [2.609, 2.366, 12.41], [10.433, 9.533, 9.816], [5.675, 6.252, 9.951], [3.931, 3.467, 7.267], [6.352, 2.299, 7.367], [4.395, 0.877, 6.456], [0.125, 0.099, 5.299], [2.744, 9.601, 5.506], [5.169, 0.524, 13.221], [0.23, 10.126, 13.976], [9.46, 7.758, 6.087], [0.821, 6.513, 13.562], [7.792, 2.586, 6.713], [8.871, 6.288, 5.867], [8.061, 2.195, 12.714], [4.675, 9.922, 10.728], [10.322, 3.808, 15.142], [8.246, 1.367, 5.724], [4.502, 0.341, 16.785], [8.867, 2.793, 7.925], [1.67, 2.832, 9.935], [2.251, 5.004, 8.798], [7.91, 5.144, 8.248], [1.606, 6.405, 12.198], [3.472, 9.816, 8.279], [8.61, 0.654, 10.607], [8.645, 3.006, 14.386], [0.46, 9.488, 19.942], [1.482, 9.439, 23.698], [3.924, 8.44, 13.177], [8.44, 6.038, 19.903], [8.355, 2.366, 19.964], [6.123, 7.818, 17.954], [6.725, 5.94, 23.7], [5.741, 2.341, 19.744], [6.293, 6.011, 16.007], [1.797, 7.688, 21.881], [9.54, 9.444, 23.648], [9.536, 5.948, 23.655], [5.728, 5.735, 19.272], [0.354, 2.475, 19.848], [5.577, 0.691, 23.269], [4.327, 4.198, 21.688], [8.169, 5.944, 22.179], [8.474, 9.45, 20.065], [4.766, 7.676, 19.613], [4.327, 0.691, 21.683], [7.052, 4.193, 21.885], [7.413, 6.189, 17.95], [7.051, 0.692, 21.884], [3.256, 5.977, 20.002], [4.283, 5.951, 23.646], [7.932, 4.135, 18.198], [7.452, 2.222, 15.667], [5.581, 4.192, 23.272], [9.77, 0.614, 19.614], [7.051, 7.692, 21.887], [4.536, 4.096, 19.485], [1.8, 0.691, 21.881], [9.579, 0.692, 21.694], [9.539, 2.442, 23.65], [6.726, 9.442, 23.701], [1.797, 4.195, 21.875], [2.915, 9.44, 22.165], [4.284, 9.443, 23.638], [1.755, 2.319, 18.406], [4.612, 0.536, 19.686], [0.334, 0.69, 23.276], [9.578, 4.195, 21.696], [5.576, 7.692, 23.273], [10.307, 1.178, 14.552], [0.335, 4.191, 23.276], [8.695, 7.906, 17.914], [0.332, 7.689, 23.279], [0.647, 0.63, 17.954], [1.481, 5.937, 23.699], [5.776, 9.453, 19.878], [1.482, 2.444, 23.692], [0.456, 5.842, 19.419], [3.161, 2.334, 19.959], [7.075, 2.318, 18.19], [2.917, 5.942, 22.167], [8.167, 9.442, 22.177], [4.284, 2.443, 23.637], [9.576, 4.173, 19.552], [6.725, 2.442, 23.696], [10.24, 9.267, 15.291], [3.342, 0.507, 17.958], [8.169, 2.442, 22.175], [9.931, 7.784, 19.577], [2.916, 2.444, 22.163], [5.308, 3.45, 17.554], [3.249, 9.47, 20.101], [9.579, 7.689, 21.695], [0.05, 3.747, 17.725], [2.128, 6.249, 18.213], [3.728, 3.772, 16.245], [4.326, 7.691, 21.685], [2.574, 9.275, 11.883], [1.948, 9.481, 18.594], [4.419, 9.424, 15.999], [2.156, 2.465, 16.457], [3.577, 3.919, 12.99], [10.107, 7.585, 16.439], [0.98, 5.849, 16.41], [2.118, 5.851, 14.827], [0.871, 7.918, 17.965], [9.846, 0.392, 16.487], [1.367, 2.501, 14.67], [7.067, 6.081, 10.693], [2.881, 4.202, 18.169], [7.715, 4.737, 14.07], [4.755, 6.997, 11.109], [7.181, 7.413, 12.029], [7.254, 9.422, 18.479], [5.838, 0.514, 17.728], [8.467, 0.668, 17.919], [3.789, 10.072, 14.27], [4.758, 7.454, 16.552], [9.029, 5.768, 16.545], [3.454, 7.794, 18.107], [5.853, 1.927, 14.45]]}, "structure_after_r2SCAN": {"cell_angstrom": [10.5, 10.5, 29.0], "elements": "O O O O Si Si O Si Si Si Si O O Si O O O O Si O O O Si O O O Si Si O Si Si Si Si O O O O Si O O O Si O Si O O O O Si O O O O O O Si Si O Si O O O O O Si O O O O Si O O Hf O O O O O O O O O O O O O O Hf O Hf O Hf O O Hf O O O O O Hf Hf O Hf O O O O O Hf O Hf Hf Hf O Hf O Hf O Hf O O O O O O Hf Hf Hf O Hf O O O Hf Hf Hf O O O O Hf Hf O Mg Mg O O Mg Mg O Mg O Mg Mg O O O O Mg Mg O O Mg Mg O O Mg", "tags": "111001101011111101001001001001000101011101111011100000110100111010100101112111121122211222112212121121212222222112221212121211122212112121121112111111111111111111111111", "positions_angstrom": [[1.384, 4.934, 11.337], [2.428, 3.915, 14.456], [0.349, 1.19, 11.483], [1.158, 9.436, 7.377], [10.282, 9.322, 8.183], [6.17, 5.178, 14.487], [1.729, 10.066, 13.568], [3.871, 9.848, 6.691], [1.803, 1.746, 11.091], [7.702, 5.45, 6.642], [3.852, 0.196, 9.559], [2.479, 0.384, 10.45], [1.766, 7.592, 11.197], [10.14, 4.63, 16.369], [3.17, 5.896, 12.843], [6.254, 1.291, 11.0], [6.388, 6.367, 6.443], [9.854, 9.627, 12.482], [8.786, 3.986, 9.036], [4.925, 8.612, 6.521], [10.218, 4.585, 9.388], [4.45, 1.598, 9.012], [5.206, 7.167, 7.204], [6.834, 9.215, 12.026], [5.641, 7.363, 8.769], [8.546, 9.056, 5.603], [4.367, 6.998, 12.62], [4.771, 2.083, 7.499], [7.656, 3.997, 5.908], [1.236, 4.351, 9.842], [1.164, 9.407, 5.765], [3.706, 4.853, 8.099], [9.131, 0.048, 6.006], [4.853, 4.938, 9.294], [3.899, 6.18, 7.164], [8.044, 3.281, 10.298], [9.299, 10.493, 7.636], [7.745, 1.884, 11.06], [4.225, 1.36, 15.516], [3.404, 5.762, 16.156], [9.624, 7.906, 7.722], [9.912, 10.425, 11.05], [5.098, 3.906, 14.283], [5.804, 10.396, 11.78], [5.728, 6.434, 13.405], [0.422, 7.996, 5.357], [2.609, 2.296, 12.33], [10.442, 9.506, 9.804], [5.663, 6.237, 9.936], [3.931, 3.467, 7.267], [6.352, 2.299, 7.367], [4.395, 0.877, 6.456], [0.125, 0.099, 5.299], [2.744, 9.601, 5.506], [5.128, 0.467, 13.144], [0.125, 10.036, 13.91], [9.46, 7.758, 6.087], [0.739, 6.478, 13.474], [7.792, 2.586, 6.713], [8.871, 6.288, 5.867], [8.025, 2.077, 12.638], [4.663, 9.873, 10.683], [10.2, 3.715, 15.016], [8.246, 1.367, 5.724], [4.34, 0.223, 16.68], [8.867, 2.793, 7.925], [1.62, 2.784, 9.872], [2.251, 5.004, 8.798], [7.91, 5.144, 8.248], [1.572, 6.357, 12.139], [3.472, 9.816, 8.279], [8.606, 0.643, 10.479], [8.527, 2.892, 14.319], [0.297, 9.349, 19.836], [1.319, 9.289, 23.585], [3.861, 8.421, 13.084], [8.274, 5.906, 19.791], [8.188, 2.216, 19.854], [5.963, 7.682, 17.862], [6.562, 5.791, 23.588], [5.572, 2.212, 19.642], [6.156, 5.881, 15.93], [1.634, 7.539, 21.768], [9.377, 9.294, 23.535], [9.373, 5.798, 23.542], [5.554, 5.594, 19.165], [0.188, 2.341, 19.737], [5.414, 0.541, 23.156], [4.164, 4.048, 21.575], [8.006, 5.795, 22.066], [8.31, 9.302, 19.948], [4.598, 7.556, 19.508], [4.164, 0.542, 21.57], [6.89, 4.043, 21.772], [7.25, 6.053, 17.858], [6.889, 0.543, 21.772], [3.088, 5.846, 19.896], [4.12, 5.801, 23.533], [7.763, 3.997, 18.102], [7.315, 2.118, 15.581], [5.418, 4.043, 23.159], [9.61, 0.473, 19.511], [6.888, 7.543, 21.774], [4.375, 3.954, 19.386], [1.637, 0.541, 21.768], [9.416, 0.543, 21.582], [9.376, 2.293, 23.536], [6.563, 9.293, 23.588], [1.634, 4.045, 21.762], [2.752, 9.291, 22.052], [4.121, 9.294, 23.525], [1.584, 2.19, 18.299], [4.445, 0.405, 19.583], [0.171, 0.541, 23.163], [9.415, 4.045, 21.583], [5.414, 7.542, 23.16], [10.183, 1.073, 14.487], [0.172, 4.042, 23.163], [8.533, 7.773, 17.797], [0.169, 7.54, 23.166], [0.496, 0.494, 17.854], [1.318, 5.788, 23.586], [5.614, 9.328, 19.761], [1.319, 2.295, 23.579], [0.283, 5.692, 19.3], [2.991, 2.194, 19.844], [6.915, 2.185, 18.103], [2.754, 5.793, 22.054], [8.004, 9.293, 22.064], [4.121, 2.294, 23.524], [9.412, 4.033, 19.444], [6.563, 2.292, 23.583], [10.12, 9.148, 15.195], [3.179, 0.378, 17.842], [8.006, 2.292, 22.062], [9.759, 7.651, 19.472], [2.753, 2.294, 22.05], [5.139, 3.311, 17.44], [3.087, 9.33, 19.984], [9.416, 7.54, 21.582], [-0.121, 3.598, 17.605], [1.971, 6.121, 18.128], [3.566, 3.667, 16.167], [4.163, 7.541, 21.572], [2.49, 9.211, 11.807], [1.784, 9.347, 18.483], [4.27, 9.31, 15.894], [2.003, 2.353, 16.348], [3.49, 3.884, 12.925], [9.954, 7.459, 16.353], [0.836, 5.717, 16.32], [1.991, 5.772, 14.761], [0.71, 7.779, 17.872], [9.694, 0.258, 16.399], [1.241, 2.409, 14.572], [7.043, 6.044, 10.687], [2.714, 4.079, 18.067], [7.59, 4.62, 13.982], [4.7, 6.943, 11.065], [7.163, 7.367, 12.034], [7.096, 9.283, 18.367], [5.673, 0.403, 17.612], [8.303, 0.53, 17.811], [3.698, 10.055, 14.176], [4.599, 7.352, 16.461], [8.876, 5.624, 16.449], [3.292, 7.67, 17.999], [5.717, 1.86, 14.4]]}, "run_times": ["melt and quench of 2 cells with the learned potential PET-MAD, 64 runs (168 atoms): 2,048 to 5,435 s each on 4 vCPUs (AMD EPYC, Intel Xeon).", "r²SCAN relaxation, 128 runs (168 atoms): 111 to 1,016 s each on 16 vCPUs (AMD EPYC, Intel Xeon).", "HSE06 single point, 4 runs (168 atoms): 385 to 671 s each on 16 vCPUs (AMD EPYC, Intel Xeon)."]}